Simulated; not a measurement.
{"material": "amorphous SiO₂/largely crystalline HfO₂ with an oxide layer of 50% Mg and 50% Nb, at 10.9×10¹⁴ cations/cm²", "family": "thinner and thicker dipole layers between amorphous silica and largely crystalline hafnia", "design": {"dopant": "Mg", "codopant": "Nb", "share": 50, "cations": 12}, "added_cations_1e14_per_cm2": {"Mg": 5.44, "Nb": 5.44}, "method": "Learned potentials made this structure. NEP89 quenched the two films, and PET-MAD relaxed them, and then, with every mass set to 25 u, melted the middle of the stack at 5000 K, held it at 3200 K for 4.5 ps, cooled it to 1400 K in 9 ps and then to 100 K, and relaxed it. r²SCAN at 500 eV (PAW, Γ point, dipole correction) then relaxed it for up to 12 steps, towards 0.12 eV/Å. Atoms tagged 0 stayed where the potentials put them, and those tagged 2 moved as one body. The undoped stacks' and crystalline oxides' values were calculated beforehand in the DFT code, with the same PAW files. A threshold shift is the vacuum step of a blank, which is the same stack with a layer of HfO₂, less this stack's. The blank's layer has as many cations as this one. What HSE06 adds to the blank is taken from a blank with eight. No cell was tested for whether bonds still join the silica to the hafnia.", "check_against_measurements": "At this dose the method failed its check. With La, Al and Y, mean shifts from the blank were 0.37 V off, where predicting no shift gives 0.29, though the three came out in the measured order. From the stack with no layer, which wasn't the check's zero, they were 0.20 V off. The measured values were interpolated or scaled from other doses, and the other elements and quantities are unchecked at this one. Measured with Mg alone, in other stacks: −0.2 V (Ritzenthaler et al., ICICDT 2015) and −0.5 V (Sato et al., VLSI Symposium 2008), both at unknown doses. No measured shift was compared for Nb.", "limits": "There is no silicon channel, gate metal or fixed charge, and the layer was put at the interface by hand. The potentials have no explicit long-range electrostatics. PET-MAD's energies favour large dipoles more than r²SCAN's do, so it probably exaggerates differences between layers. The slab's free faces can set its gap. The melt's height is fixed by an assumed volume for each oxide, which the added thickness mostly repeats.", "note": "This is one small glass. Its step scatters from glass to glass by 0.6 to 1.2 V, depending on the layer, so only the mean of many is a prediction. A state's shares are as the DFT code divides it among the atoms, and another division would give other shares.", "zero_of_the_shifts": "The blank only adds HfO₂ to HfO₂, which should shift nothing, yet its vacuum step lies 0.41 ± 0.05 V from that of the stack with no layer, for an unknown cause. So the zero of these shifts is unsure by about that much, and those from the blank were mostly more negative than the measured ones. This layer's mean shift is negative from the blank and positive from the stack with no layer, so the calculation doesn't show which way it moves a threshold.", "threshold_shift_of_all_cells_V": {"mean": -0.16, "standard_error": 0.075, "cells": 128, "mean_from_the_stack_with_no_layer": 0.25}, "r2SCAN": {"vacuum_step_hafnia_less_silica_eV": -2.753, "slab_gap_eV": 2.501, "highest_filled_state_shares": {"O": 0.94, "Si": 0.04, "Hf": 0.0, "Mg": 0.0, "Nb": 0.01}, "lowest_empty_state_shares": {"O": 0.34, "Si": 0.0, "Hf": 0.05, "Mg": 0.0, "Nb": 0.61}, "threshold_shift_V": 0.925, "largest_force_left_eV_per_angstrom": 0.086, "dopants": {"Mg": {"effective_coordination_number": 4.5, "oxygen_bond_angstrom": 2.054, "share_of_its_oxygens_on_Si": 0.31, "share_of_its_oxygens_on_Hf": 0.65}, "Nb": {"effective_coordination_number": 4.51, "oxygen_bond_angstrom": 1.911, "share_of_its_oxygens_on_Si": 0.26, "share_of_its_oxygens_on_Hf": 0.56}}, "Si_O_Si_bridges": 42, "oxygens_on_one_Si": 13, "O_O_bonds": 0}, "structure_from_the_learned_potentials": {"cell_angstrom": [10.5, 10.5, 30.0], "elements": "O Si O O O O Si O O O Si O O O Si O O Si O Si O Si O O O Si O Si Si O Si Si O O O O Si O O O O O Si O O O O O Si Si Si Si O O O O O O O O Si O O Si Si Si O O Si O Si O O Hf O Hf Hf Hf Hf O Hf O Hf Hf O O Hf O Hf O Hf O Hf O O Hf O O O Hf O Hf O O O O O O O O O O Hf O O O O O O O O O O O Hf Hf Hf O Hf O O Hf O O O O Hf O Hf O Hf O O O O O O O Mg O O Nb O Mg O Nb O O O O O Mg Nb O Nb Mg O Mg O O Mg Nb Nb O O O O", "tags": "010100001001101001000101011101000010001111011110110101011011111010010011112211221221121212112222111112212221122121222111122212211112121112222121111111111111111111111111111111111", "positions_angstrom": [[2.121, 7.28, 5.184], [6.786, 9.172, 9.724], [10.264, 1.556, 7.919], [9.847, 9.702, 13.408], [2.691, 8.242, 7.674], [8.355, 8.876, 6.739], [4.831, 10.38, 6.068], [0.05, 10.174, 5.958], [7.407, 4.244, 9.69], [6.27, 8.581, 8.306], [0.687, 0.964, 6.695], [1.21, 10.17, 10.82], [1.305, 2.259, 9.87], [10.127, 7.461, 5.555], [1.744, 8.621, 11.071], [0.096, 8.623, 7.971], [5.405, 4.219, 6.334], [4.653, 8.4, 12.033], [1.073, 3.748, 7.524], [0.381, 2.865, 8.678], [3.674, 9.359, 5.489], [8.831, 4.065, 10.546], [3.021, 3.514, 5.661], [7.977, 0.048, 11.936], [0.8, 4.905, 5.2], [6.105, 5.15, 9.932], [9.413, 3.92, 12.271], [5.672, 3.324, 12.215], [0.868, 6.426, 5.768], [9.039, 5.784, 10.83], [1.425, 3.586, 5.949], [3.498, 0.993, 8.29], [4.831, 1.484, 5.594], [4.603, 10.494, 7.66], [7.014, 0.289, 9.631], [6.742, 6.724, 6.577], [9.913, 8.779, 6.509], [4.023, 2.496, 7.892], [3.38, 0.836, 9.892], [4.036, 3.094, 17.173], [8.188, 8.349, 9.992], [8.234, 7.797, 12.45], [6.857, 8.356, 6.821], [6.574, 6.49, 10.697], [7.412, 9.502, 14.236], [9.967, 3.938, 9.408], [9.445, 4.31, 15.556], [1.055, 6.288, 7.386], [5.868, 9.207, 14.628], [8.08, 7.047, 10.981], [1.317, 7.613, 8.276], [8.371, 9.348, 12.903], [0.813, 2.128, 5.546], [1.176, 7.992, 12.421], [2.126, 0.716, 7.438], [6.104, 1.874, 11.638], [2.126, 1.662, 12.284], [6.137, 9.443, 5.825], [8.53, 2.329, 10.73], [1.422, 7.568, 9.876], [2.007, 1.105, 10.745], [2.625, 4.632, 14.795], [4.668, 6.973, 12.706], [5.452, 5.758, 6.947], [7.42, 1.2, 10.927], [3.242, 7.932, 6.156], [4.287, 6.706, 6.34], [5.818, 8.936, 11.025], [4.372, 2.923, 6.349], [5.309, 5.519, 8.554], [2.582, 3.067, 17.851], [5.88, 6.763, 19.279], [2.478, 1.697, 18.787], [7.85, 5.829, 19.354], [2.468, 3.334, 22.795], [4.218, 4.748, 23.281], [4.252, 0.33, 19.343], [9.501, 8.46, 20.693], [4.217, 9.995, 23.294], [5.972, 5.86, 23.0], [5.887, 2.981, 20.648], [9.466, 3.33, 22.799], [0.717, 4.745, 23.281], [3.416, 10.169, 15.197], [5.522, 0.089, 15.429], [2.467, 0.608, 22.998], [2.31, 8.3, 17.464], [4.216, 8.621, 24.766], [0.694, 8.378, 14.257], [7.714, 3.372, 24.753], [2.362, 8.234, 20.791], [0.492, 6.308, 14.456], [9.468, 2.079, 24.383], [2.467, 8.582, 22.811], [4.214, 3.376, 24.752], [0.719, 9.993, 23.294], [8.79, 1.691, 14.228], [5.962, 9.658, 19.174], [0.76, 9.608, 21.223], [9.437, 3.156, 20.548], [5.908, 1.664, 19.004], [7.72, 4.746, 23.284], [0.717, 6.18, 24.812], [7.825, 7.237, 20.894], [4.218, 0.937, 24.811], [5.965, 3.335, 22.797], [5.965, 8.583, 22.811], [0.589, 1.897, 20.609], [7.614, 4.487, 20.93], [0.718, 0.936, 24.812], [0.72, 3.374, 24.751], [1.262, 3.399, 17.02], [2.468, 7.327, 24.39], [3.536, 9.906, 17.168], [7.723, 6.179, 24.814], [9.467, 0.602, 23.003], [5.97, 0.608, 23.0], [0.781, 4.407, 21.125], [8.875, 7.518, 18.57], [7.659, 1.944, 20.926], [0.644, 7.232, 20.298], [9.469, 5.858, 22.996], [9.466, 8.579, 22.809], [4.218, 6.181, 24.81], [6.033, 8.366, 20.724], [7.716, 9.993, 23.296], [5.968, 2.084, 24.381], [0.66, 9.392, 17.531], [2.268, 2.966, 20.761], [7.667, 9.756, 21.117], [8.068, 10.344, 17.185], [2.468, 2.084, 24.38], [4.182, 4.492, 21.182], [2.466, 5.86, 22.996], [2.93, 6.917, 18.927], [8.942, 2.149, 18.784], [7.674, 0.585, 19.369], [7.718, 0.934, 24.816], [9.469, 7.326, 24.39], [0.718, 8.621, 24.766], [5.97, 7.329, 24.392], [4.111, 1.886, 20.79], [7.713, 8.62, 24.767], [9.595, 8.282, 15.699], [4.21, 7.117, 21.098], [4.278, 9.706, 21.114], [2.496, 8.175, 15.471], [4.334, 3.26, 13.11], [4.645, 6.352, 14.497], [5.378, 4.99, 15.705], [7.103, 2.662, 16.26], [5.842, 3.842, 16.966], [2.592, 4.253, 19.096], [0.846, 0.292, 19.427], [9.482, 9.963, 19.323], [9.303, 8.934, 17.354], [3.333, 8.784, 11.213], [7.383, 4.864, 17.656], [4.718, 9.457, 13.4], [0.716, 2.969, 14.133], [5.227, 4.313, 11.014], [8.896, 3.541, 17.368], [2.616, 2.883, 13.857], [1.146, 6.18, 17.112], [4.288, 5.765, 19.712], [7.372, 0.831, 15.549], [5.41, 4.281, 19.061], [0.896, 5.577, 19.153], [3.157, 1.677, 15.085], [9.586, 4.704, 19.109], [0.207, 0.992, 13.651], [0.891, 4.995, 15.622], [8.714, 3.496, 13.89], [2.51, 9.528, 19.31], [1.536, 10.261, 14.475], [6.913, 3.797, 13.251], [5.459, 7.891, 15.379]]}, "structure_after_r2SCAN": {"cell_angstrom": [10.5, 10.5, 30.0], "elements": "O Si O O O O Si O O O Si O O O Si O O Si O Si O Si O O O Si O Si Si O Si Si O O O O Si O O O O O Si O O O O O Si Si Si Si O O O O O O O O Si O O Si Si Si O O Si O Si O O Hf O Hf Hf Hf Hf O Hf O Hf Hf O O Hf O Hf O Hf O Hf O O Hf O O O Hf O Hf O O O O O O O O O O Hf O O O O O O O O O O O Hf Hf Hf O Hf O O Hf O O O O Hf O Hf O Hf O O O O O O O Mg O O Nb O Mg O Nb O O O O O Mg Nb O Nb Mg O Mg O O Mg Nb Nb O O O O", "tags": "010100001001101001000101011101000010001111011110110101011011111010010011112211221221121212112222111112212221122121222111122212211112121112222121111111111111111111111111111111111", "positions_angstrom": [[2.121, 7.28, 5.184], [6.814, 9.178, 9.691], [10.264, 1.556, 7.919], [9.799, 9.673, 13.345], [2.691, 8.242, 7.674], [8.355, 8.876, 6.739], [4.831, 10.38, 6.068], [0.05, 10.174, 5.958], [7.376, 4.212, 9.725], [6.27, 8.581, 8.306], [0.687, 0.964, 6.695], [1.163, 10.117, 10.711], [1.268, 2.264, 9.895], [10.127, 7.461, 5.555], [1.744, 8.602, 10.998], [0.096, 8.623, 7.971], [5.405, 4.219, 6.334], [4.627, 8.384, 11.922], [1.073, 3.748, 7.524], [0.381, 2.865, 8.678], [3.674, 9.359, 5.489], [8.834, 4.066, 10.51], [3.021, 3.514, 5.661], [7.993, 0.043, 11.832], [0.8, 4.905, 5.2], [6.087, 5.148, 9.921], [9.345, 3.91, 12.227], [5.613, 3.253, 12.084], [0.868, 6.426, 5.768], [9.051, 5.783, 10.785], [1.425, 3.586, 5.949], [3.498, 0.993, 8.29], [4.831, 1.484, 5.594], [4.603, 10.494, 7.66], [7.062, 0.281, 9.524], [6.742, 6.724, 6.577], [9.913, 8.779, 6.509], [4.023, 2.496, 7.892], [3.351, 0.848, 9.896], [3.876, 3.01, 16.998], [8.206, 8.342, 9.959], [8.226, 7.774, 12.406], [6.857, 8.356, 6.821], [6.578, 6.484, 10.676], [7.31, 9.524, 14.092], [9.962, 3.959, 9.372], [9.319, 4.252, 15.427], [1.055, 6.288, 7.386], [5.796, 9.134, 14.533], [8.087, 7.034, 10.931], [1.317, 7.613, 8.276], [8.329, 9.34, 12.809], [0.813, 2.128, 5.546], [1.228, 8.02, 12.392], [2.126, 0.716, 7.438], [6.11, 1.849, 11.471], [1.966, 1.537, 12.279], [6.137, 9.443, 5.825], [8.581, 2.306, 10.656], [1.4, 7.498, 9.87], [1.944, 1.057, 10.701], [2.575, 4.574, 14.659], [4.612, 6.945, 12.562], [5.452, 5.758, 6.947], [7.459, 1.193, 10.81], [3.242, 7.932, 6.156], [4.287, 6.706, 6.34], [5.841, 8.962, 10.998], [4.372, 2.923, 6.349], [5.309, 5.519, 8.554], [2.422, 2.933, 17.663], [5.686, 6.551, 19.111], [2.293, 1.541, 18.548], [7.647, 5.598, 19.195], [2.254, 3.04, 22.588], [4.005, 4.454, 23.073], [4.055, 0.079, 19.083], [9.306, 8.206, 20.471], [4.004, 9.701, 23.087], [5.759, 5.566, 22.793], [5.681, 2.717, 20.434], [9.253, 3.036, 22.592], [0.504, 4.451, 23.073], [3.317, 10.073, 15.103], [5.422, -0.022, 15.381], [2.254, 0.314, 22.791], [2.135, 8.089, 17.281], [4.003, 8.327, 24.559], [0.594, 8.308, 14.176], [7.5, 3.078, 24.546], [2.177, 8.005, 20.577], [0.409, 6.214, 14.271], [9.255, 1.785, 24.175], [2.254, 8.288, 22.603], [4.001, 3.082, 24.544], [0.505, 9.7, 23.087], [8.754, 1.639, 14.128], [5.772, 9.423, 18.964], [0.548, 9.343, 21.026], [9.238, 2.91, 20.338], [5.712, 1.432, 18.785], [7.506, 4.452, 23.077], [0.504, 5.886, 24.604], [7.633, 6.988, 20.731], [4.005, 0.643, 24.604], [5.752, 3.042, 22.589], [5.752, 8.289, 22.604], [0.393, 1.647, 20.384], [7.425, 4.228, 20.756], [0.505, 0.642, 24.605], [0.507, 3.08, 24.544], [1.095, 3.319, 16.867], [2.255, 7.033, 24.183], [3.41, 9.758, 17.071], [7.51, 5.886, 24.607], [9.254, 0.309, 22.796], [5.757, 0.314, 22.793], [0.574, 4.139, 20.927], [8.679, 7.29, 18.406], [7.465, 1.685, 20.713], [0.466, 6.989, 20.072], [9.256, 5.564, 22.789], [9.253, 8.285, 22.602], [4.004, 5.887, 24.603], [5.838, 8.128, 20.516], [7.503, 9.699, 23.089], [5.755, 1.79, 24.174], [0.464, 9.153, 17.298], [2.072, 2.718, 20.544], [7.466, 9.499, 20.906], [7.912, 10.148, 16.996], [2.255, 1.79, 24.173], [4.001, 4.213, 20.987], [2.253, 5.566, 22.788], [2.816, 6.749, 18.74], [8.741, 1.942, 18.568], [7.478, 0.347, 19.146], [7.505, 0.64, 24.609], [9.256, 7.032, 24.183], [0.505, 8.327, 24.559], [5.756, 7.035, 24.184], [3.902, 1.625, 20.567], [7.5, 8.326, 24.56], [9.377, 8.071, 15.492], [3.999, 6.823, 20.96], [4.06, 9.414, 20.885], [2.444, 8.046, 15.316], [4.256, 3.064, 12.939], [4.589, 6.302, 14.342], [5.24, 4.875, 15.526], [6.99, 2.552, 16.059], [5.699, 3.713, 16.768], [2.432, 4.088, 18.937], [0.632, 0.06, 19.197], [9.29, 9.728, 19.123], [9.103, 8.697, 17.153], [3.332, 8.792, 11.079], [7.214, 4.731, 17.449], [4.621, 9.397, 13.33], [0.666, 2.979, 14.074], [5.157, 4.322, 10.968], [8.73, 3.392, 17.181], [2.571, 2.814, 13.766], [1.017, 6.089, 16.934], [4.102, 5.533, 19.547], [7.289, 0.734, 15.379], [5.288, 4.081, 18.889], [0.688, 5.354, 18.904], [3.082, 1.585, 14.985], [9.385, 4.483, 18.928], [0.176, 0.958, 13.57], [0.794, 4.884, 15.405], [8.583, 3.438, 13.798], [2.266, 9.332, 19.117], [1.406, 10.194, 14.522], [6.796, 3.743, 13.158], [5.49, 7.772, 15.245]]}, "run_times": ["melt and quench of 2 cells with the learned potential PET-MAD, 64 runs (177 atoms): 2,523 to 6,088 s each on 4 vCPUs (AMD EPYC, Intel Xeon).", "r²SCAN relaxation, 128 runs (177 atoms): 108 to 919 s each on 16 vCPUs (AMD EPYC, Intel Xeon).", "HSE06 single point, 4 runs (177 atoms): 481 to 632 s each on 16 vCPUs (AMD EPYC)."]}